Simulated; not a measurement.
{"formula": "Sc2AuAl2", "space_group": "P4/mbm", "property": "optical response and colour of a metal", "method": {"name": "r²SCAN", "program": "dft", "known_error": "In our tests on 21 metals, its reflectance near 633 nm missed the measured one by 4 percentage points in the median, but by 19 to 28 in copper, TiN and AuAl₂, and in an earlier test by 38 in VN."}, "notes": ["The spectrum is that of independent particles, without local fields or spin–orbit coupling. The free electrons' damping isn't calculated, but taken as 0.1 eV. The transitions between bands are smeared by 0.1 eV, and their lifetimes, which would smooth peaks and dips, are left out.", "A reflectance is a flat surface's at normal incidence, and the colour is that of its mirror reflection in daylight. They and ε are means over polarisations. The film is free-standing and has that mean ε, and the sunlight is AM1.5G. The sphere is far smaller than the wavelength, and a value for a range is a mean over photon energy. The dip is the lowest clear local minimum from 390 to 750 nm, and its place is only rough.", "r²SCAN puts the filled d bands of Au too high, so any transitions from them begin too low, in a true metal by some tenths of an eV.", "The lowest plasmon is taken as the first energy at which ε₁ rises through zero with an ε₂ under 2, or under 5 if that zero is sharp. The strongest peak of energy loss can lie far higher. Over 8 eV ε₁ often grazes zero, so the plasmon can be many eV wide, and another zero could have counted. Its energy hasn't been tested against measurement."], "structure": {"cell": {"a": 6.628, "c": 4.364}, "sites": [["Sc", "4g", 0.1666, 0.6666, 0], ["Au", "2b", 0, 0, 0.5], ["Al", "4h", 0.3629, 0.8629, 0.5]], "relaxed_in": "r²SCAN", "starting_structure": "a calculated one from the Alexandria database"}, "values": {"unscreened_plasma_energy_of_free_electrons_eV": 2.94, "least_unscreened_plasma_energy_over_polarisations_eV": 2.7, "polarisation_of_plasmon_and_onset": "along c", "lowest_plasmon_eV": 13.37, "interband_onset_eV": null, "reflectance_percent": {"450 nm": 51, "550 nm": 49, "633 nm": 47, "650 nm": 48}, "permittivity_at_633_nm": {"ε1": 4.1, "ε2": 20}, "dip_in_reflectance": {"wavelength_nm": 610, "reflectance_percent": 46}, "interband_ε2": {"0.5 eV": 54, "0.75 eV": 39, "1 eV": 21, "1.25 eV": 18, "1.5 eV": 18, "2 eV": 19, "3 eV": 9.9, "5 eV": 11}, "colour_CIELAB": {"L*": 75, "a*": -2, "b*": -2, "C*": 3}, "sunlight_absorbed_by_an_opaque_piece_percent": 47, "daylight_through_a_10_nm_film_percent": 23, "width_of_hyperbolic_range_eV": 0.0, "absorption_of_a_small_sphere_in_water_um2_per_um3": {"400 to 700 nm": 15, "700 to 1350 nm": 7.3}, "mean_interband_ε2_from_800_to_2500_nm": 28}, "ground_state": {"method": "r²SCAN", "program": "dft", "energy_above_hull_meV_per_atom": 57, "magnetic_order": "none"}, "notes_on_the_results": {"notes": ["The free electrons' plasma energy is 2.94 eV (2.7 across c and 3.4 along c). The plasmon is given for light polarised along c, where the crystal conducts best. That polarisation's ε₁ first rises through zero at 1.84 eV, but with an ε₂ of 7.3 that is too damped to count as a plasmon. The lowest zero that is sharp, or has little loss, is the plasmon at 13.37 eV.", "Up to 8 eV, the mean ε₂ of the transitions between bands has a local peak of 12 at 5.1 eV. For light polarised along c, the ε₂ of the transitions between bands is already over 1 at 0.3 eV, the lowest energy that is looked at, so no onset is given. A clear window, in which it stays under 1 just above the plasmon, is looked for only where the plasmon lies under 5 eV.", "At 633 nm, by axis, ε is 5.4 + 26i across c and 1.6 + 6.4i along c. Depending on the polarisation, it reflects 55% across c and 30% along c, a contrast of 25 points.", "Between 0.5 and 5 eV, a small sphere of it in water absorbs with its most prominent peak at 3.59 eV, where its cross-section for each volume is 37 μm² per μm³ and ε is −0.22 + 6.8i for the polarisation that absorbs most. The sphere's plasmon needs ε₁ near −3.5 and a small ε₂.", "From 2.20 eV to 3.62 eV, ε₁ is negative for one polarisation and positive for another, and that is the widest of several such stretches. But to count as hyperbolic it has to be larger in size than ε₂ in both, and no such range is 0.05 eV wide. Within that stretch it comes nearest at 2.88 eV, where ε is −6.0 + 11i across c and 7.4 + 9.3i along c."]}, "run_times": {"this_property": ["r²SCAN single point with independent-particle optics (10 atoms, 300 k-points, 150-point k-mesh for the optics, 124 bands, k·p interpolation between the k-points): 53 s on 4 vCPUs (Intel Xeon)."]}}